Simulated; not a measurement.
{"title": "Selective deposition: MoF₆ [molybdenum hexafluoride] on a layer of the inhibitor SiMe₂(NMe₂)₂ [bis(dimethylamino)dimethylsilane] on amorphous SiO₂ with 4.1 OH per nm²", "layer": {"each_molecule_binds_by": "SiMe₂(NMe₂)₂ + H* → SiC₄H₁₂N* + C₂H₇N", "molecules_in_the_full_cell": 3, "molecules_per_nm2": 2.1, "note": "The layer is taken as given here, whether or not it would form and last at a process's temperature."}, "notation": "A star marks what is bound to the surface, and an inhibitor's group is written as its formula in square brackets.", "series": [{"series": "Selective deposition: MoF₆ [molybdenum hexafluoride] on a layer of SiMe₂(NMe₂)₂ [bis(dimethylamino)dimethylsilane] on each surface", "what_changes": "the surface"}, {"series": "Selective deposition: each precursor on a layer of SiMe₂(NMe₂)₂ [bis(dimethylamino)dimethylsilane] on amorphous SiO₂ with 4.1 OH per nm²", "what_changes": "the precursor"}, {"series": "Selective deposition: MoF₆ [molybdenum hexafluoride] on a layer of each inhibitor on amorphous SiO₂ with 4.1 OH per nm²", "what_changes": "the inhibitor"}], "method": {"slab": "The slab was cut from a glass that the learned potential PET-MAD-S 1.6 quenched from the melt, and that r²SCAN+rVV10 relaxed to zero stress. Its lower part is held, and the cut bonds there are capped with H or OH. That potential chose which silanols to condense, and annealed the top, and r²SCAN+rVV10 then chose among several forms. Learned potentials proposed the layer's packing. For this record DFT relaxed all but the 34 held atoms of the slab's 152 (Si₃₂C₁₂H₄₅N₃O₆₀), in a periodic cell of 12.05 by 12.04 Å at 91° (1.45 nm²) that is 27.5 Å high. Those atoms and that height are the full layer's.", "dft": "Plane-wave PAW DFT, with a cutoff of 570 eV (around which the plane waves fade out), the Γ point alone, Gaussian smearing of 0.01 eV and a dipole correction. Each gas is one molecule in a box, at the same cutoff. Structures were converged on r²SCAN+rVV10's own forces, to 0.05 eV/Å, or at worst 0.1, unless a doubt says otherwise, by our optimiser, in which a learned potential only chooses the next point. Each energy is then a single point with a search for lower electronic states, magnetic ones included. The values in HSE06-D3(BJ), optB88-vdW and rev-vdW-DF2 are such single points on r²SCAN+rVV10's structures, and not those methods' own minima or saddles.", "search": "The structures were proposed by the potential PET-MAD (PET-MAD-S 1.6, learned from r²SCAN without spin), with D3(BJ) added. For binding, the whole precursor was dropped on the layer from up to 32 starts, and the lowest were briefly annealed with the layer. A reaction's own start counts as bound too, unless the potential's way in to it has a hump that would hinder it. A lower start behind such a hump is noted, or listed as a reaction if it binds by over 1.8 eV. Each search's energies count from the lowest, in DFT, of a few forms of the layer alone, among them any lower one that it had itself made. These reactions were searched, unless a note says otherwise: up to three sorts with the face itself, at the roomiest places that the layer leaves, and the likeliest of a few sorts of attack on the inhibitor. For each, the precursor was lowered into the layer from up to 32 starts, held with its bonds half made, and annealed. The lowest structures were climbed to saddles, or scanned along those bonds. Where the top was low, the precursor was also drawn back out by stages, to look for a higher point on its way in. DFT then converged the best path's top and its products, but didn't follow the path between them. A saddle has a negative curvature in DFT along the reacting bonds, and may have soft unstable motions besides. Where none was reached, the top is a structure that springs held, without the springs' energy, which can lie above or below the true saddle. Where the way in has a top too, the values are for the one whose free energy at 500 K is estimated to be higher, and each rate takes whichever is higher by its own method and temperature. A second learned potential also annealed some of the best structures, and its structure is used where DFT found that clearly lower. A lower pose or path, or another reaction altogether, may exist.", "states": "All of these are r²SCAN+rVV10's, unless a key names another method. An atom's number is its place in the cell, and a bonded neighbour is any atom within about 1.3 times the sum of the covalent radii, which at a saddle can be a mere contact. Energies count from the surface before the step, with any arriving gas far away. Atoms' moments are Hirshfeld's. A slab's gap and edges are those of the whole thin slab at its k-points, surface states and underside included, so they aren't the material's own. The dipole is the whole cell's, and is positive where its positive end is on top. The room above a site is the mean distance to the inhibitors' nearest heavy atom from points 1.5, 3 and 4.5 Å above it, each counted up to 6 Å. Positions are those of the precursor and the atoms that hold it, with the vacuum along +z.", "rates": "Rates are by transition-state theory, from each named method's energies on r²SCAN+rVV10's structures, with a value for each temperature. The spread is the range of the methods' logarithms. rev-vdW-DF2 and optB88-vdW are close kin, so their agreement shows little. Gases are ideal, with their translation, rigid rotation, symmetry number and spin. Calculated vibrations are r²SCAN+rVV10's harmonic ones, of the whole molecule and of the surface's light atoms that it engages. A small imaginary one counts as real, and any under 50 cm⁻¹ is raised to that. Estimated vibrations come from a rule of ours, which turns a gas's rigid motions into soft vibrations and is fitted to calculated ones, so their prefactors are only typical ones. On 919 calculated states, most of them outside that fit, it misses the free energy's thermal part by 12% on average (about 13-fold in a rate at 280 °C), and by far more with bulky ligands, so it's shifted to match a like calculated state where there is one. Every site is taken to cover 0.2 nm², to match the calculated one, to ignore its neighbours and to trap each molecule that strikes it while it's empty. Desorption follows from that by detailed balance. “At once” marks a constant over kT/h, about 10¹³ s⁻¹, where this theory fails and no spread is given. A reaction's rate is how fast an unreacted site is converted for good, if that were its only reaction. A product can fall back until its by-product leaves, or until a further step uses it up, which is assumed to take a second. Only the time that a site spends unreacted is counted, so a rate can exceed that step's. The rate includes the wait for a molecule, so it can't exceed the collisions, and methods that all reach that limit may still differ on the barrier. Tunnelling, other conformers and a weakly bound molecule's free gliding are left out, so the spread isn't the whole error. These are single steps on an ideal face, and not rates of growth."}, "known_errors": ["This method's transition states missed our check against measurements: r²SCAN+rVV10 put 18 of 19, mostly of small molecules on silicon and metals, lower against the gas than experiments do, and was off by 0.38 eV on average (76% of their mean size, or 3.7 decades in a rate at 250 °C), and rev-vdW-DF2 by 0.30 eV (59%). A second check judged r²SCAN+rVV10's mean errors by pass marks that we fixed beforehand. Its measurements are mostly of small molecules, and its desorptions mostly of weakly bound ones, near 200 K. The 55 free-energy barriers to desorption from metals were 22% off, mostly too high, which passes, but is no better than guessing one value for all (rev-vdW-DF2 was 30% off, mostly too low, and misses). Without Au and Ag r²SCAN+rVV10's error is 32%, which would miss. The 31 on bare oxides and graphite were 18% off, which passes (rev-vdW-DF2 was 29% off, and misses). The 20 prefactors of desorption were 1.5 decades off, mostly too high, which only just passes, but is no better than guessing one value for all. The 16 free-energy barriers to a first reaction on metals were 26% off, mostly too low, which misses (rev-vdW-DF2 was 26% off, mostly too low, and misses). The 14 free-energy barriers to a layer's decomposition on metals were 51% off, mostly too high, which misses, and is no better than guessing one value for all (rev-vdW-DF2 was 50% off, and misses). The worst was four times too high, in a perfect layer that left its fragments no free site, and 3 more layers gave no value. The 10 chances that a precursor reacts at a collision were 4.2 decades off, too high in 8, which misses, and is no better than guessing one value for all (rev-vdW-DF2 was 4.0 decades off, too high in 8, and misses). About half of those references are our estimates from the dose that saturates a face, whereas the calculation is for its best site. The 12 chances that H₂ or CH₄ reacts at a collision with a metal were 1.6 decades off, too high in 12, which passes (rev-vdW-DF2 was 1.0 decades off, too high in 10, and passes). The 43 full layers' densities were 27% off, which misses. On metals the outcome was right for 42 of 43 molecules that react on heating, and 18 of 27 that leave whole, which misses. Another 5 of its slowest cases hadn't ended. No rate was checked for a precursor of Mo, Ru or Hf, on a native oxide, or for any precursor on a layer.", "The layer is one packing in a small periodic cell, on an ideal slab, and a missing molecule repeats in every cell. A real layer has a range of gaps, and boundaries and dirt, and can spread aside to make room. A co-reactant can also change it, as by hydrolysing a silane's remaining ligands. So these numbers don't say whether a real film grows. No barrier in a layer has been checked against a measurement.", "Forty cases on layers were searched again, from another seed and with twice the effort. In r²SCAN+rVV10, 76 bound states moved by 0.06 eV on average (5% of the binding), and three were lower by 0.2 to 0.9 eV. 126 reactions' tops moved by 0.15 eV (13% of their mean distance from the gas's level): 12 were lower by 0.2 to 1.3 eV, and 14 higher by 0.2 to 1.0. So the fastest rate at 250 °C moved over a hundredfold on 17 of 75 faces. Both searches share their potentials and their rules for sites, and can miss the same path.", "Outside the rates, energies are electronic ones, extrapolated to no smearing, with no zero-point, thermal or entropy terms and no spin–orbit coupling. They hold for this slab and coverage, and the slab's size wasn't varied for this case.", "These are calculated steps on ideal slabs, and no forecast of whether or where a film grows, even where the methods agree. A rule that we built on such steps called 22 of 50 published cases of selective deposition rightly (44%), where always saying “no selectivity” gets 25.", "The SiO₂ slab isn't in its lowest form. The values here count from the slab as it was prepared, unless they say otherwise."], "doubts": ["This is one patch of 1.5 nm² of one glass, whose sites differ from each other and from other patches'. It has strained small rings, and hollows about 5 Å deep."], "on_the_full_layer": {"the_layer_alone": {"room_above_the_roomiest_site_Å": 3.6, "gap_eV": {"r²SCAN+rVV10": 3.87, "HSE06-D3(BJ)": 4.78}, "band_edges_from_the_vacuum_eV": {"r²SCAN+rVV10": {"highest_filled": -5.0, "lowest_empty": -1.13}, "HSE06-D3(BJ)": {"highest_filled": -5.66, "lowest_empty": -0.88}}, "dipole_e_Å": 0.12}, "binding": {"value": {"quantity": "adsorption energy of the whole precursor, which is negative where it binds", "eV": {"r²SCAN+rVV10": -0.64, "HSE06-D3(BJ)": -0.51, "optB88-vdW": -0.82, "rev-vdW-DF2": -0.6}, "agreement": "The slab's 4 methods with dispersion agree on the sign, and span 0.31 eV, or 48% of r²SCAN+rVV10's value."}, "held_by": "no bond or hydrogen bond, going by distances", "shortest_distances_Å": {"its F to the face's Si": 3.17}, "height_of_its_Mo_above_the_undisturbed_layer's_highest_heavy_atom_Å": 0.1, "bader_charge_of_the_bound_molecule_e": -0.39, "notes": ["HSE06-D3(BJ)'s values are less sure, since the program warned of the bound precursor (gap may close)."]}, "reactions": [{"sort": "exchange of its F with the face's O–H", "equation": "O–H* + MoF₆ → O–MoF₅* + HF"}, {"sort": "scission of its Mo–F bond", "equation": "MoF₆ → MoF₅* + F*", "outcome": "DFT converged a saddle, which in the learned potential leads from the whole precursor to the products. On the way in between the inhibitors, the potential found no hump that lay above both its own top of the reaction and a level 1.1 eV under the gas.", "doubts": ["Some of these results are doubtful; see the notes after them."], "values": [{"quantity": "energy of the saddle, from the layer and the gas apart", "eV": {"r²SCAN+rVV10": 1.01, "HSE06-D3(BJ)": 1.38, "optB88-vdW": 1.07, "rev-vdW-DF2": 1.37}, "agreement": "The slab's 4 methods with dispersion agree on the sign, and span 0.37 eV, or 37% of r²SCAN+rVV10's value."}, {"quantity": "barrier, from the bound precursor to the saddle", "eV": {"r²SCAN+rVV10": 1.65, "HSE06-D3(BJ)": 1.89, "optB88-vdW": 1.89, "rev-vdW-DF2": 1.97}, "agreement": "The slab's 4 methods with dispersion span 0.32 eV, or 19% of r²SCAN+rVV10's value."}, {"quantity": "reaction energy with all the products on the surface, from the layer and the gas apart", "eV": {"r²SCAN+rVV10": -0.81, "HSE06-D3(BJ)": -0.81, "optB88-vdW": -0.88, "rev-vdW-DF2": -0.65}, "agreement": "The slab's 4 methods with dispersion agree on the sign, and span 0.23 eV, or 28% of r²SCAN+rVV10's value."}], "states": [{"state": "the reaction's top", "energy_eV": 1.01, "lengths_Å": {"Mo153–O90": 1.97, "F155–Si69": 1.67, "Mo153–F155": 2.2, "O90–Si69": 2.33}, "height_of_its_Mo_above_the_undisturbed_layer's_highest_heavy_atom_Å": -1.9, "bonded_neighbours_Å": {"Si69": "O76 1.60, O77 1.62, O58 1.65, F155 1.67", "O90": "H91 0.97, Mo153 1.97", "Mo153": "F156 1.84, F158 1.85, F159 1.85, F154 1.86, F157 1.86, F155 2.20, O90 1.97", "F155": "Si69 1.67, Mo153 2.20"}, "bader_charges_e": {"Si69": 3.34, "O90": -1.13, "Mo153": 3.12, "F155": -0.82}, "gap_eV": {"r²SCAN+rVV10": 0.03, "HSE06-D3(BJ)": 0.37}, "dipole_e_Å": -0.05}, {"state": "the products on the surface", "energy_eV": -0.81, "lengths_Å": {"Mo153–O90": 1.79, "F155–Si69": 1.57, "Mo153–F155": 3.48, "O90–Si69": 4.29}, "height_of_its_Mo_above_the_undisturbed_layer's_highest_heavy_atom_Å": -0.6, "bonded_neighbours_Å": {"Si69": "F155 1.57, O76 1.60, O77 1.60, O58 1.64", "O90": "H91 1.00, Mo153 1.79", "Mo153": "O90 1.79, F157 1.85, F159 1.85, F154 1.85, F156 1.86, F158 1.87", "F155": "Si69 1.57"}, "bader_charges_e": {"Si69": 3.36, "O90": -1.03, "Mo153": 3.16, "F155": -0.86}, "gap_eV": {"r²SCAN+rVV10": 0.07, "HSE06-D3(BJ)": 0.59}, "dipole_e_Å": -0.34}], "notes_on_the_results": {"doubts": ["Its product is a neutral MoHOF₅ with no bond to the face or the layer, which could desorb. That wasn't calculated, so its rate isn't that of anything's staying, and leaves out any escape before that product falls back."]}}, {"sort": "an attack across the Si–O bond that anchors the inhibitor", "equation": "O–[C₄H₁₂NSi]* + MoF₆ → O–MoF₅* + [C₄H₁₂NSi]F"}], "rates": {"celsius": [250, 400, 550], "gas_pressure_Pa": 10, "log10_collisions_with_a_site_per_second": [4.2, 4.1, 4.1], "the_whole_molecule": {"vibrations": "estimated", "entropy_of_adsorption_J_per_mol_K_at_400_C_and_1_bar": -142, "desorption": {"log10_prefactor_per_second_at_400_C": 15.3, "arrhenius_activation_energy_eV_at_400_C": {"r²SCAN+rVV10": 0.49, "rev-vdW-DF2": 0.45, "optB88-vdW": 0.68, "HSE06-D3(BJ)": 0.36}, "log10_rate_constant_per_second": {"r²SCAN+rVV10": [10.5, 11.6, 12.3], "rev-vdW-DF2": [10.9, 11.9, 12.5], "optB88-vdW": [8.8, 10.3, 11.2], "HSE06-D3(BJ)": [11.8, 12.6, 13.1], "spread": [3.0, 2.3, 1.9]}}, "log10_share_of_sites_taken_if_it_did_not_react": {"r²SCAN+rVV10": [-6.3, -7.5, -8.2], "rev-vdW-DF2": [-6.7, -7.8, -8.4], "optB88-vdW": [-4.6, -6.1, -7.1], "HSE06-D3(BJ)": [-7.6, -8.5, -9.0], "spread": [3.0, 2.4, 1.9]}}, "reactions": [{"equation": "O–H* + MoF₆ → O–MoF₅* + HF"}, {"equation": "MoF₆ → MoF₅* + F*", "note": "By r²SCAN+rVV10 at 550 °C its product mostly falls back, so its rate rests on the assumed further step, and would be higher if that is quicker.", "vibrations": "estimated", "over_its_transition_state_from_the_bound_molecule": {"log10_prefactor_per_second_at_400_C": 10.9, "log10_rate_constant_per_second": {"r²SCAN+rVV10": [-4.6, -1.2, 1.0], "rev-vdW-DF2": [-7.7, -3.6, -0.9], "optB88-vdW": [-7.0, -3.0, -0.5], "HSE06-D3(BJ)": [-6.9, -3.0, -0.4], "spread": [3.1, 2.4, 1.9]}}, "log10_rate_per_site_per_second_if_it_were_the_only_reaction": {"r²SCAN+rVV10": [-11.0, -8.7, -8.9], "rev-vdW-DF2": [-14.4, -11.3, -10.0], "optB88-vdW": [-11.6, -9.1, -8.5], "HSE06-D3(BJ)": [-14.5, -11.4, -9.5], "spread": [3.5, 2.7, 1.5]}}, {"equation": "O–[C₄H₁₂NSi]* + MoF₆ → O–MoF₅* + [C₄H₁₂NSi]F, where the inhibitor's group is in square brackets", "vibrations": "estimated", "over_its_transition_state_from_the_bound_molecule": {"log10_prefactor_per_second_at_400_C": 10.9, "log10_rate_constant_per_second": {"r²SCAN+rVV10": [-6.4, -2.5, -0.1], "rev-vdW-DF2": [-9.6, -5.0, -2.1], "optB88-vdW": [-9.0, -4.6, -1.8], "HSE06-D3(BJ)": [-10.9, -6.1, -3.0], "spread": [4.5, 3.6, 2.9]}}, "log10_rate_per_site_per_second_if_it_were_the_only_reaction": {"r²SCAN+rVV10": [-12.7, -10.0, -8.3], "rev-vdW-DF2": [-16.3, -12.8, -10.5], "optB88-vdW": [-13.6, -10.7, -8.8], "HSE06-D3(BJ)": [-18.5, -14.5, -11.9], "spread": [5.8, 4.5, 3.6]}}]}}, "on_the_layer_with_one_molecule_missing": {"the_layer_alone": {"room_above_the_roomiest_site_Å": 5.0, "gap_eV": {"r²SCAN+rVV10": 3.87, "HSE06-D3(BJ)": 4.79}, "band_edges_from_the_vacuum_eV": {"r²SCAN+rVV10": {"highest_filled": -5.25, "lowest_empty": -1.39}, "HSE06-D3(BJ)": {"highest_filled": -5.95, "lowest_empty": -1.16}}, "dipole_e_Å": -0.1}, "binding": {"doubts": ["Some of these results are doubtful; see the notes after them."], "value": {"quantity": "adsorption energy of the whole precursor, which is negative where it binds", "eV": {"r²SCAN+rVV10": -0.49, "HSE06-D3(BJ)": -0.4, "optB88-vdW": -0.61, "rev-vdW-DF2": -0.42}, "agreement": "The slab's 4 methods with dispersion agree on the sign, and span 0.21 eV, or 43% of r²SCAN+rVV10's value."}, "held_by": "no bond or hydrogen bond, going by distances", "shortest_distances_Å": {"its Mo to the face's O": 3.47}, "height_of_its_Mo_above_the_undisturbed_layer's_highest_heavy_atom_Å": -0.6, "bader_charge_of_the_bound_molecule_e": -0.22, "notes": ["HSE06-D3(BJ)'s values are less sure, since the program warned of the bound precursor (gap may close)."], "notes_on_the_results": {"doubts": ["The search met a form of the layer that lies 0.30 eV below the one that it was given, and its energies count from that.", "The program warned of the electronic state or energy of the bound precursor (changed order)."]}}, "reactions": [{"sort": "exchange of its F with the face's O–H", "equation": "O–H* + MoF₆ → O–MoF₅* + HF", "outcome": "DFT converged a saddle, which in the learned potential leads from the whole precursor to the products. On the way in between the inhibitors, the potential found no hump that lay above both its own top of the reaction and a level 1.1 eV under the gas.", "values": [{"quantity": "energy of the saddle, from the layer and the gas apart", "eV": {"r²SCAN+rVV10": 0.44, "HSE06-D3(BJ)": 0.75, "optB88-vdW": 0.47, "rev-vdW-DF2": 0.69}, "agreement": "The slab's 4 methods with dispersion agree on the sign, and span 0.31 eV, or 70% of r²SCAN+rVV10's value."}, {"quantity": "barrier, from the bound precursor to the saddle", "eV": {"r²SCAN+rVV10": 0.93, "HSE06-D3(BJ)": 1.14, "optB88-vdW": 1.09, "rev-vdW-DF2": 1.11}, "agreement": "The slab's 4 methods with dispersion span 0.21 eV, or 23% of r²SCAN+rVV10's value."}, {"quantity": "reaction energy with all the products on the surface, from the layer and the gas apart", "eV": {"r²SCAN+rVV10": -0.29, "HSE06-D3(BJ)": -0.24, "optB88-vdW": -0.37, "rev-vdW-DF2": -0.12}, "agreement": "The slab's 4 methods with dispersion agree on the sign, and span 0.25 eV, or 86% of r²SCAN+rVV10's value."}, {"quantity": "reaction energy with its last product in the gas, from the layer and the gas apart", "eV": {"r²SCAN+rVV10": 0.07, "HSE06-D3(BJ)": 0.05, "optB88-vdW": -0.04, "rev-vdW-DF2": 0.14}, "agreement": "The slab's 4 methods with dispersion disagree on the sign, and span 0.18 eV, about a value near zero."}], "states": [{"state": "the reaction's top", "energy_eV": 0.44, "lengths_Å": {"H93–F138": 1.06, "Mo136–O92": 2.07, "O92–H93": 1.29, "Mo136–F138": 2.24}, "height_of_its_Mo_above_the_undisturbed_layer's_highest_heavy_atom_Å": -1.6, "bonded_neighbours_Å": {"O92": "Si71 1.64, Mo136 2.07", "H93": "F138 1.06", "Mo136": "F142 1.84, F137 1.86, F140 1.86, F141 1.86, F139 1.92, F138 2.24, O92 2.07", "F138": "H93 1.06, Mo136 2.24"}, "bader_charges_e": {"O92": -1.41, "H93": 0.71, "Mo136": 3.02, "F138": -0.71}, "moments_muB": {"cell": 0.0, "Mo136": -0.43, "N128": 0.24}, "gap_eV": {"r²SCAN+rVV10": 0.05, "HSE06-D3(BJ)": 0.22}, "dipole_e_Å": -0.12}, {"state": "the products on the surface", "energy_eV": -0.29, "lengths_Å": {"H93–F138": 0.94, "Mo136–O92": 1.85, "O92–H93": 3.04, "Mo136–F138": 3.61}, "height_of_its_Mo_above_the_undisturbed_layer's_highest_heavy_atom_Å": -1.6, "bonded_neighbours_Å": {"O92": "Si71 1.65, Mo136 1.85", "H93": "F138 0.94", "Mo136": "F137 1.84, F142 1.85, F141 1.86, F139 1.91, F140 1.91, O92 1.85", "F138": "H93 0.94"}, "bader_charges_e": {"O92": -1.28, "H93": 0.74, "Mo136": 3.04, "F138": -0.76}, "moments_muB": {"cell": 0.0, "Mo136": -0.4, "N128": 0.26}, "gap_eV": {"r²SCAN+rVV10": 0.03, "HSE06-D3(BJ)": 0.34}, "dipole_e_Å": -0.12}, {"state": "the surface without what leaves", "energy_eV": 0.07, "lengths_Å": {"Mo136–O92": 1.85}, "height_of_its_Mo_above_the_undisturbed_layer's_highest_heavy_atom_Å": -1.7, "bonded_neighbours_Å": {"O92": "Si71 1.65, Mo136 1.85", "Mo136": "F137 1.84, F142 1.85, F141 1.86, F140 1.86, F139 1.90, O92 1.85"}, "bader_charges_e": {"O92": -1.28, "Mo136": 3.08}, "moments_muB": {"cell": 0.0, "Mo136": 0.29, "N128": -0.21}, "gap_eV": {"r²SCAN+rVV10": 0.08, "HSE06-D3(BJ)": 0.33}, "dipole_e_Å": -0.22}], "positions_Å": {"the reaction's top": "Si71 10.23 0.66 14.48; O92 11.07 0.78 15.88; H93 12.17 1.20 16.42; Mo136 11.23 -0.67 17.35; F137 10.65 -2.27 18.09; F138 12.78 0.95 17.25; F139 9.61 -1.07 16.40; F140 12.29 -1.55 16.10; F141 10.23 0.44 18.46; F142 12.46 -0.91 18.70"}, "notes_on_the_results": {"doubts": ["The search met a form of the layer that lies 0.30 eV below the one that it was given, and its energies count from that."]}}, {"sort": "scission of its Mo–F bond", "equation": "MoF₆ → MoF₅* + F*", "outcome": "DFT converged a saddle, which in the learned potential leads from the whole precursor to the products. On the way in between the inhibitors, the potential found no hump that lay above both its own top of the reaction and a level 1.1 eV under the gas.", "doubts": ["Some of these results are doubtful; see the notes after them."], "values": [{"quantity": "energy of the saddle, from the layer and the gas apart", "eV": {"r²SCAN+rVV10": 1.14, "HSE06-D3(BJ)": 1.49, "optB88-vdW": 1.08, "rev-vdW-DF2": 1.41}, "agreement": "The slab's 4 methods with dispersion agree on the sign, and span 0.41 eV, or 36% of r²SCAN+rVV10's value."}, {"quantity": "barrier, from the bound precursor to the saddle", "eV": {"r²SCAN+rVV10": 1.63, "HSE06-D3(BJ)": 1.89, "optB88-vdW": 1.7, "rev-vdW-DF2": 1.83}, "agreement": "The slab's 4 methods with dispersion span 0.26 eV, or 16% of r²SCAN+rVV10's value."}, {"quantity": "reaction energy with all the products on the surface, from the layer and the gas apart", "eV": {"r²SCAN+rVV10": -0.78, "HSE06-D3(BJ)": -0.94, "optB88-vdW": -0.96, "rev-vdW-DF2": -0.71}, "agreement": "The slab's 4 methods with dispersion agree on the sign, and span 0.25 eV, or 32% of r²SCAN+rVV10's value."}], "states": [{"state": "the reaction's top", "energy_eV": 1.14, "lengths_Å": {"Mo136–O90": 1.93, "F138–Si69": 1.66, "Mo136–F138": 2.3, "O90–Si69": 2.36}, "height_of_its_Mo_above_the_undisturbed_layer's_highest_heavy_atom_Å": -2.4, "bonded_neighbours_Å": {"Si69": "O76 1.60, O77 1.61, O58 1.65, F138 1.66", "O90": "H91 0.97, Mo136 1.93", "Mo136": "F139 1.85, F137 1.86, F142 1.86, F140 1.86, F141 1.88, F138 2.30, O90 1.93", "F138": "Si69 1.66, Mo136 2.30"}, "bader_charges_e": {"Si69": 3.34, "O90": -1.12, "Mo136": 3.1, "F138": -0.83}, "moments_muB": {"cell": 0.0, "Mo136": 0.21, "N110": -0.11}, "gap_eV": {"r²SCAN+rVV10": 0.03, "HSE06-D3(BJ)": 0.14}, "dipole_e_Å": -0.28}, {"state": "the products on the surface", "energy_eV": -0.78, "lengths_Å": {"Mo136–O90": 1.8, "F138–Si69": 1.58, "Mo136–F138": 3.81, "O90–Si69": 4.46}, "height_of_its_Mo_above_the_undisturbed_layer's_highest_heavy_atom_Å": -1.1, "bonded_neighbours_Å": {"Si69": "F138 1.58, O77 1.59, O76 1.60, O58 1.65", "O90": "H91 1.00, Mo136 1.80", "Mo136": "O90 1.80, F140 1.84, F137 1.85, F141 1.86, F142 1.86, F139 1.87", "F138": "Si69 1.58"}, "bader_charges_e": {"Si69": 3.36, "O90": -1.02, "Mo136": 3.15, "F138": -0.87}, "gap_eV": {"r²SCAN+rVV10": 0.03, "HSE06-D3(BJ)": 0.67}, "dipole_e_Å": -0.47}], "notes_on_the_results": {"doubts": ["Its product is a neutral MoHOF₅ with no bond to the face or the layer, which could desorb. That wasn't calculated, so its rate isn't that of anything's staying, and leaves out any escape before that product falls back.", "The search met a form of the layer that lies 0.30 eV below the one that it was given, and its energies count from that."]}}, {"sort": "an attack across the Si–O bond that anchors the inhibitor", "equation": "O–[C₄H₁₂NSi]* + MoF₆ → O–MoF₅* + [C₄H₁₂NSi]F"}], "rates": {"celsius": [250, 400, 550], "gas_pressure_Pa": 10, "log10_collisions_with_a_site_per_second": [4.2, 4.1, 4.1], "the_whole_molecule": {"vibrations": "estimated", "entropy_of_adsorption_J_per_mol_K_at_400_C_and_1_bar": -142, "desorption": {"log10_prefactor_per_second_at_400_C": 15.3, "arrhenius_activation_energy_eV_at_400_C": {"r²SCAN+rVV10": 0.34, "optB88-vdW": 0.47}, "log10_rate_constant_per_second": {"r²SCAN+rVV10": [12.0, 12.7, 13.2], "rev-vdW-DF2": [12.7, "at once", "at once"], "optB88-vdW": [10.8, 11.8, 12.4], "HSE06-D3(BJ)": [12.9, "at once", "at once"], "spread": [2.1, null, null]}}, "log10_share_of_sites_taken_if_it_did_not_react": {"r²SCAN+rVV10": [-7.8, -8.6, -9.1], "rev-vdW-DF2": [-8.5, -9.2, -9.5], "optB88-vdW": [-6.6, -7.7, -8.3], "HSE06-D3(BJ)": [-8.7, -9.3, -9.7], "spread": [2.1, 1.6, 1.4]}}, "reactions": [{"equation": "O–H* + MoF₆ → O–MoF₅* + HF", "vibrations": "calculated and estimated", "over_its_transition_state_from_the_bound_molecule": {"log10_prefactor_per_second_at_400_C": 12.0, "arrhenius_activation_energy_eV_at_400_C": {"r²SCAN+rVV10": 0.85, "rev-vdW-DF2": 1.04, "optB88-vdW": 1.01, "HSE06-D3(BJ)": 1.07}, "log10_rate_constant_per_second": {"r²SCAN+rVV10": [3.8, 5.6, 6.8], "rev-vdW-DF2": [2.0, 4.3, 5.7], "optB88-vdW": [2.3, 4.4, 5.8], "HSE06-D3(BJ)": [1.7, 4.0, 5.5], "spread": [2.1, 1.6, 1.3]}}, "log10_reverse_rate_constant_per_second": {"r²SCAN+rVV10": [5.7, 7.4, 8.5], "rev-vdW-DF2": [4.9, 6.8, 8.0], "optB88-vdW": [4.7, 6.6, 7.8], "HSE06-D3(BJ)": [3.3, 5.5, 6.9], "spread": [2.4, 1.9, 1.6]}, "desorption_of_its_by_product": {"log10_rate_constant_per_second": {"r²SCAN+rVV10": [12.8, "at once", "at once"], "rev-vdW-DF2": ["at once", "at once", "at once"], "optB88-vdW": ["at once", "at once", "at once"], "HSE06-D3(BJ)": ["at once", "at once", "at once"]}}, "log10_chance_that_a_colliding_molecule_reacts_before_it_leaves": {"r²SCAN+rVV10": [-8.2, -7.1, -6.4], "rev-vdW-DF2": [-10.6, -9.0, -8.0], "optB88-vdW": [-8.5, -7.4, -6.6], "HSE06-D3(BJ)": [-11.2, -9.4, -8.3], "spread": [3.0, 2.3, 1.9]}, "log10_rate_per_site_per_second_if_it_were_the_only_reaction": {"r²SCAN+rVV10": [-4.0, -3.0, -2.3], "rev-vdW-DF2": [-6.4, -4.9, -3.9], "optB88-vdW": [-4.3, -3.2, -2.5], "HSE06-D3(BJ)": [-7.0, -5.3, -4.2], "spread": [3.0, 2.3, 1.9]}}, {"equation": "MoF₆ → MoF₅* + F*", "note": "By r²SCAN+rVV10 at 550 °C its product mostly falls back, so its rate rests on the assumed further step, and would be higher if that is quicker.", "vibrations": "estimated", "over_its_transition_state_from_the_bound_molecule": {"log10_prefactor_per_second_at_400_C": 12.0, "log10_rate_constant_per_second": {"r²SCAN+rVV10": [-3.5, -0.1, 2.1], "rev-vdW-DF2": [-5.4, -1.5, 1.0], "optB88-vdW": [-4.1, -0.5, 1.8], "HSE06-D3(BJ)": [-6.0, -2.0, 0.6], "spread": [2.5, 1.9, 1.5]}}, "log10_rate_per_site_per_second_if_it_were_the_only_reaction": {"r²SCAN+rVV10": [-11.3, -8.7, -8.1], "rev-vdW-DF2": [-13.9, -10.7, -8.8], "optB88-vdW": [-10.7, -8.2, -7.1], "HSE06-D3(BJ)": [-14.6, -11.3, -9.1], "spread": [3.9, 3.1, 2.0]}}, {"equation": "O–[C₄H₁₂NSi]* + MoF₆ → O–MoF₅* + [C₄H₁₂NSi]F, where the inhibitor's group is in square brackets", "vibrations": "estimated", "over_its_transition_state_from_the_bound_molecule": {"log10_prefactor_per_second_at_400_C": 12.0, "log10_rate_constant_per_second": {"r²SCAN+rVV10": [-6.1, -2.1, 0.5], "rev-vdW-DF2": [-7.6, -3.3, -0.5], "optB88-vdW": [-7.8, -3.4, -0.6], "HSE06-D3(BJ)": [-8.5, -4.0, -1.0], "spread": [2.4, 1.9, 1.5]}}, "log10_rate_per_site_per_second_if_it_were_the_only_reaction": {"r²SCAN+rVV10": [-13.9, -10.7, -8.6], "rev-vdW-DF2": [-16.1, -12.4, -10.0], "optB88-vdW": [-14.4, -11.1, -8.9], "HSE06-D3(BJ)": [-17.2, -13.3, -10.7], "spread": [3.3, 2.6, 2.1]}}]}}, "run_times": ["annealing of the layer with the learned potential PET-MAD and D3(BJ), 2 runs (135 to 152 atoms): 984 to 1,276 s each on 16 vCPUs (AMD EPYC).", "search for the precursor's poses on the layer with the learned potential PET-MAD and D3(BJ), 2 runs (142 to 159 atoms): 862 to 1,002 s each on 16 vCPUs (AMD EPYC).", "search for the precursor's reaction in the layer with the learned potential PET-MAD and D3(BJ), 6 runs (142 to 159 atoms): 2,124 to 3,460 s each on 16 vCPUs (AMD EPYC, Intel Xeon).", "r²SCAN+rVV10 relaxation of a molecule in the DFT code, with the learned potential PET-MAD choosing the steps, 4 runs (2 to 19 atoms): 30 to 105 s each on 8 vCPUs (AMD EPYC).", "r²SCAN+rVV10 single point of a molecule in the DFT code, with a search for lower electronic states, 4 runs (2 to 19 atoms): 26 to 94 s each on 8 vCPUs (AMD EPYC).", "r²SCAN+rVV10 relaxation, with the learned potential PET-MAD choosing the steps, 30 runs (123 to 159 atoms): 41 to 838 s each on 16 vCPUs (AMD EPYC, Intel Xeon).", "anneals by molecular dynamics, and relaxations with a learned potential, and not DFT, 9 runs (142 to 159 atoms): 125 to 181 s each on one shared H100.", "r²SCAN+rVV10 single point, with a search for lower electronic states, 32 runs (123 to 159 atoms): 81 to 753 s each on 16 vCPUs (AMD EPYC, Intel Xeon).", "r²SCAN+rVV10 search for a saddle in the DFT code, with the learned potential PET-MAD choosing the steps, 15 runs (142 to 159 atoms): 128 to 1,062 s each on 16 vCPUs (AMD EPYC, Intel Xeon).", "rev-vdW-DF2 single point, with a search for lower electronic states, 2 runs (135 to 152 atoms): 61 to 79 s each on 16 vCPUs (AMD EPYC, Intel Xeon).", "optB88-vdW single point, with a search for lower electronic states, 2 runs (135 to 152 atoms): 71 to 90 s each on 16 vCPUs (AMD EPYC).", "HSE06-D3(BJ) single point, with a search for lower electronic states, 2 runs (135 to 152 atoms): 14 to 16 s each on one H200.", "rev-vdW-DF2 single point of a molecule in the DFT code, with a search for lower electronic states, 4 runs (2 to 19 atoms): 16 to 58 s each on 8 vCPUs (AMD EPYC).", "optB88-vdW single point of a molecule in the DFT code, with a search for lower electronic states, 4 runs (2 to 19 atoms): 19 to 66 s each on 8 vCPUs (AMD EPYC).", "HSE06-D3(BJ) single point of a molecule in the DFT code, with a search for lower electronic states, 2 runs (7 to 19 atoms): 9 to 10 s each on one H200.", "HSE06-D3(BJ) single point of a molecule in the DFT code, with a search for lower electronic states (2 atoms): 21 s on 8 vCPUs (AMD EPYC).", "rev-vdW-DF2 single points on 9 structures in the DFT code, with a search for lower electronic states, 2 runs (142 to 159 atoms): 1,783 to 1,874 s each on 16 vCPUs (AMD EPYC, Intel Xeon).", "optB88-vdW single points on 9 structures in the DFT code, with a search for lower electronic states, 2 runs (142 to 159 atoms): 1,662 to 2,071 s each on 16 vCPUs (AMD EPYC).", "HSE06-D3(BJ) single points on 9 structures in the DFT code, with a search for lower electronic states, 2 runs (142 to 159 atoms): 194 to 270 s each on one H200.", "r²SCAN+rVV10 force constants by finite differences in the DFT code, 4 runs (135 to 159 atoms): 181 to 2,074 s each on 16 vCPUs (AMD EPYC, Intel Xeon).", "r²SCAN+rVV10 force constants by finite differences in the DFT code (7 atoms): 161 s on 8 vCPUs (AMD EPYC).", "HSE06-D3(BJ) single point of a molecule in the DFT code, with a search for lower electronic states (19 atoms): 11 s on one H100."]}